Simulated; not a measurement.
{"formula": "RbCd(NO2)3", "space_group": "R3", "property": "large polarons", "method": {"name": "r²SCAN, by Fröhlich's model and Feynman's solution of it, from the band masses, the Born charges and the vibrations at Γ", "program": "dft", "known_error": "In our tests on six simple semiconductors and halides, the electrons' coupling lay within 20% of the value that follows from measurements in five (listed by Devreese, arXiv:cond-mat/0004497) and was half of it in CuCl (whose measured phonon we took from memory), and holes, edges of d or f bands and compounds of Pb, Bi or Po weren't tested."}, "notes": ["Masses are in electron masses, at the polar phonons' energy from each band edge, and α is the Fröhlich coupling. The model leaves out short-range forces, which can trap a carrier whatever its α.", "Here k is in the reciprocal vectors of the cell that is given.", "The remaining notes are on the crystal's structure and ground state.", "The gap in r²SCAN is typically 20 to 30% too narrow, by our tests."], "caution": "The crystal's structure or ground state is in some doubt; see the notes after the results.", "structure": {"cell": {"a": 7.627, "c": 9.189}, "sites": [["Rb", "3a", 0, 0, 0], ["Cd", "3a", 0, 0, 0.4649], ["N", "9b", 0.1719, 0.3877, 0.3082], ["O", "9b", 0.0032, 0.2339, 0.2833], ["O", "9b", 0.1091, 0.7329, 0.4137]], "relaxed_in": "r²SCAN", "starting_structure": "a measured one from the Crystallography Open Database"}, "values": {"electron_frohlich_coupling": 15.9, "electron_polaron_binding_meV": null, "electron_polaron_mass_m_e": null, "hole_frohlich_coupling": 8.08, "hole_polaron_binding_meV": null, "hole_polaron_mass_m_e": null, "mean_longitudinal_polar_phonon_meV": 28}, "ground_state": {"method": "r²SCAN", "program": "dft", "energy_above_hull_meV_per_atom": 98, "magnetic_order": "none"}, "notes_on_the_results": {"notes": ["ε∞ is 2.76 and ε₀ is 6.22, and 1/ε∞ − 1/ε₀, as a mean over directions, is 0.201. The longitudinal polar modes that screen most lie between 12 and 165 meV. One mean stands for them only roughly.", "Electrons, at a point near k = (0.29, 0.23, 0.68): the conductivity mass is 12, and α uses ⟨√m⟩² = 11. Summed over the polar modes, α is 15.94, and with a mean phonon of 28 meV the length √(ħ/2mω) is 3.5 Å. The polaron is bound by 820 meV, and its mass is 20000. With the band's anisotropy, the coupling adds to the polaron's mass, to first order, as α = 20.46 would in a round band. By direction and band, the masses run from about 5.0 to 81 or more, so one mass stands for them only roughly. The polaron's binding and mass count as no value, since so strongly coupled a carrier may well trap itself and hop, which a large polaron's model doesn't describe.", "Holes, at Γ: the conductivity mass is 1.7, and α uses ⟨√m⟩² = 2.9, over 2 bands. Summed over the polar modes, α is 8.08, and with a mean phonon of 28 meV the length √(ħ/2mω) is 7.0 Å. The polaron is bound by 270 meV, and its mass is 59. The bands' mixing, which is left out, would make the polaron heavier. By direction and band, the masses run from about 0.74 to 180 or more, so one mass stands for them only roughly. The polaron's binding and mass count as no value, since so strongly coupled a carrier may well trap itself and hop, which a large polaron's model doesn't describe. The conductivity mass and the polaron's mass are unsure, since they depend on how the band is interpolated and averaged between the calculated directions. At 0.59 Å⁻¹ from this edge the band is still within 0.02 eV of it, so these carriers' values are rough.", "Each band within 0.12 eV of an edge is calculated out to 0.4 Å⁻¹ from it, and interpolated smoothly between the calculated directions. The conductivity mass is from the carriers' mean squared speed in those bands, by Boltzmann's weights. Their kT is set to two fifths of the phonons' energy, so that a parabolic band's current would be carried at that energy.", "For the coupling and the range of masses, a band is taken as a parabola in each direction, which understates α and the polaron's mass where it flattens further out. Where it doesn't reach the phonons' energy, the parabola is fitted where it comes nearest to that, and is rough. In the coupling, a split-off band counts by its Boltzmann factor at 300 K, or is left out if it's over 0.04 eV away and flat in some direction. A polaron's mass is the conductivity mass times the factor that Feynman's whole solution gives for the ellipsoid that best fits its band.", "The remaining notes are on the crystal's structure and ground state.", "Learned potentials relaxed some other structures of this formula and put them higher, and DFT didn't calculate them, so one may still be lower."]}, "run_times": {"this_property": ["r²SCAN DFPT Γ-point phonons, permittivity and Born charges with their ground state (11 atoms, 108 k-points, further k-points of its own for the field's response): 21 s on 16 vCPUs (Intel Xeon).", "r²SCAN single point with band energies (11 atoms, 54 k-points, bands at 393 k-points): 13 s on 16 vCPUs (AMD EPYC).", "r²SCAN single point with band energies, 2 runs (11 atoms, 54 k-points): 10 s (bands at 1 k-point) and 25 s (bands at 77 k-points) on 4 vCPUs (Intel Xeon).", "r²SCAN single point with band energies (11 atoms, 54 k-points, bands at 169 k-points): 18 s on 4 vCPUs (Intel Xeon).", "Together these used 13 vCPU-minutes."]}}